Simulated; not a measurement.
{"formula": "Zr2Ag3Al2", "space_group": "Cmmm", "property": "Bader charges", "method": {"name": "r²SCAN, with Bader's analysis of the density", "program": "our DFT code", "known_error": "In our tests on over 100 crystals, our DFT code's and VASP's mean charges of an element differed by 0.01 e in the median, and by about 0.3 e at most, in perchlorates, where our DFT code's match a calculation with all the electrons."}, "notes": ["Sites are numbered by element in the order of the structure's list, and are given only where an element's atoms differ by 0.05 e or more.", "A Bader charge is not an oxidation state: in a salt it's usually smaller, and in an alloy it also counts how the atoms share the space.", "Our own script averages the atoms' charges, and gives any maximum of the density on a bond between two like atoms of a non-metal or metalloid to those atoms.", "Electrons between the atoms, as in an electride, count as an atom's unless the density has a maximum there."], "structure": {"cell": {"a": 4.32, "b": 19.256, "c": 3.101}, "sites": [["Zr", "4i", 0, 0.1573, 0], ["Ag", "2a", 0, 0, 0], ["Ag", "4j", 0, 0.4278, 0.5], ["Al", "4j", 0, 0.2866, 0.5]], "relaxed_in": "r²SCAN", "starting_structure": "a calculated one from the Alexandria database"}, "values": {"mean_charges_e": {"Zr": 1.1, "Ag": -0.45, "Al": -0.42}, "charges_of_unlike_sites_e": {"Ag1": -0.29, "Ag2": -0.53}, "mean_basin_volumes_Å3": {"Zr": 16.5, "Ag": 20.6, "Al": 17.1}}, "ground_state": {"method": "r²SCAN", "program": "our DFT code", "energy_above_hull_meV_per_atom": 103, "magnetic_order": "none"}, "run_times": {"this_property": ["Our DFT code, r²SCAN single point with Bader charges (7 atoms, 704 k-points): 29 s on 4 vCPUs (AMD EPYC)."]}}